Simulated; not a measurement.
{"formula": "Ca4Mg4Fe3H22", "space_group": "P-43m", "property": "Raman spectrum", "method": {"name": "harmonic modes at Γ, from force constants, Born charges and Raman tensors by perturbation theory in r²SCAN, with Placzek's formula for a powder's areas at 532 nm and 300 K, off resonance", "program": "The DFT code, with our own scripts for the modes, their symmetries and their areas", "known_error": "In our tests on 40 insulators, half of 110 measured Raman lines were met within 1.4%, and nine in ten within 7%; the line of largest area was the one that is measured strongest in 8 of 10 crystals (whose spectra we took from memory), and no efficiency was set against a measured one."}, "notes": ["Strongest means of largest area. Widths aren't calculated, and a narrow line may stand taller.", "Only a few kinds of bond are examined in naming a mode's motion, so it may also stretch others.", "Polar modes are given at their transverse frequencies, with only the Raman area that is scattered within about 15 cm⁻¹ of those. Their longitudinal and oblique waves scatter at other frequencies, and are left out of the lines, the total and the shares.", "Stability away from Γ wasn't calculated.", "The remaining notes are on the crystal's structure and ground state.", "The gap in r²SCAN is typically 20 to 30% too narrow, by our tests."], "caution": "Some of these results are doubtful; see the notes after them.", "structure": {"cell": {"a": 6.635}, "sites": [["Ca", "4e", 0.2075, 0.2075, 0.2075], ["Mg", "4e", 0.711, 0.711, 0.711], ["Fe", "3c", 0, 0.5, 0.5], ["H", "4e", 0.8712, 0.8712, 0.8712], ["H", "6g", 0.2363, 0.5, 0.5], ["H", "12h", 0.263, 0.5, 0]], "relaxed_in": "r²SCAN", "starting_structure": "a calculated one from the Materials Project"}, "values": {"lines_allowed_by_symmetry": 26, "strongest_line_cm-1": 1833, "strongest_line_percent_of_area": 38, "strongest_line_efficiency_1e-9_per_cm_per_sr": 340, "total_efficiency_1e-9_per_cm_per_sr": 900, "lines": [{"frequency_cm-1": 154, "symmetry": "T2", "area_percent_of_strongest": 2, "kinetic_energy_and_motion": "Ca 67%, Mg 19%"}, {"frequency_cm-1": 162, "symmetry": "E", "area_percent_of_strongest": "<1", "kinetic_energy_and_motion": "Ca 65%, Mg 35%"}, {"frequency_cm-1": 187, "symmetry": "T2", "area_percent_of_strongest": 8, "kinetic_energy_and_motion": "Ca 47%, Fe 39%"}, {"frequency_cm-1": 193, "symmetry": "A1", "area_percent_of_strongest": "<1", "kinetic_energy_and_motion": "Ca 80%, Mg 20%"}, {"frequency_cm-1": 210, "symmetry": "T2", "area_percent_of_strongest": 11, "kinetic_energy_and_motion": "Mg 54%, Ca 26%, Fe 18%"}, {"frequency_cm-1": 231, "symmetry": "T2", "area_percent_of_strongest": 1, "kinetic_energy_and_motion": "Fe 61%, Mg 23%; shifts FeH₆ groups"}, {"frequency_cm-1": 300, "symmetry": "T2", "area_percent_of_strongest": "<1", "kinetic_energy_and_motion": "Mg 70%, Ca 16%"}, {"frequency_cm-1": 308, "symmetry": "E", "area_percent_of_strongest": 1, "kinetic_energy_and_motion": "Mg 65%, Ca 35%"}, {"frequency_cm-1": 340, "symmetry": "A1", "area_percent_of_strongest": 9, "kinetic_energy_and_motion": "Mg 79%, Ca 20%"}, {"frequency_cm-1": 488, "symmetry": "T2", "area_percent_of_strongest": 3, "kinetic_energy_and_motion": "H 88%; turns FeH₆ groups"}, {"frequency_cm-1": 774, "symmetry": "T2", "area_percent_of_strongest": 3, "kinetic_energy_and_motion": "H 100%; bends FeH₆ groups"}, {"frequency_cm-1": 825, "symmetry": "T2", "area_percent_of_strongest": 1, "kinetic_energy_and_motion": "H 96%; bends FeH₆ groups"}, {"frequency_cm-1": 892, "symmetry": "T2", "area_percent_of_strongest": 3, "kinetic_energy_and_motion": "H 99%"}, {"frequency_cm-1": 927, "symmetry": "E", "area_percent_of_strongest": 18, "kinetic_energy_and_motion": "H 100%"}, {"frequency_cm-1": 968, "symmetry": "T2", "area_percent_of_strongest": 36, "kinetic_energy_and_motion": "H 99%; bends FeH₆ groups"}, {"frequency_cm-1": 1036, "symmetry": "T2", "area_percent_of_strongest": 14, "kinetic_energy_and_motion": "H 99%; bends FeH₆ groups"}, {"frequency_cm-1": 1208, "symmetry": "T2", "area_percent_of_strongest": 13, "kinetic_energy_and_motion": "H 99%; bends FeH₆ groups"}, {"frequency_cm-1": 1307, "symmetry": "T2", "area_percent_of_strongest": 3, "kinetic_energy_and_motion": "H 98%; stretches Mg–H"}, {"frequency_cm-1": 1402, "symmetry": "A1", "area_percent_of_strongest": 19, "kinetic_energy_and_motion": "H 98%; stretches Mg–H"}, {"frequency_cm-1": 1704, "symmetry": "T2", "area_percent_of_strongest": "<1", "kinetic_energy_and_motion": "H 97%; stretches Fe–H antisymmetrically"}, {"frequency_cm-1": 1741, "symmetry": "T2", "area_percent_of_strongest": "<1", "kinetic_energy_and_motion": "H 97%; stretches Fe–H antisymmetrically"}, {"frequency_cm-1": 1774, "symmetry": "E", "area_percent_of_strongest": "<1", "kinetic_energy_and_motion": "H 100%; stretches Fe–H"}, {"frequency_cm-1": 1810, "symmetry": "E", "area_percent_of_strongest": 2, "kinetic_energy_and_motion": "H 100%; stretches Fe–H"}, {"frequency_cm-1": 1833, "symmetry": "A1", "area_percent_of_strongest": 100, "kinetic_energy_and_motion": "H 100%; stretches Fe–H symmetrically"}, {"frequency_cm-1": 1848, "symmetry": "E", "area_percent_of_strongest": 2, "kinetic_energy_and_motion": "H 100%; stretches Fe–H antisymmetrically"}, {"frequency_cm-1": 1894, "symmetry": "A1", "area_percent_of_strongest": 14, "kinetic_energy_and_motion": "H 100%; stretches Fe–H antisymmetrically"}], "optical_modes_by_where_symmetry_allows_them": {"Raman": "5A1 + 6E", "Raman and infrared": "15T2", "neither Raman nor infrared": "A2 + 11T1"}, "mean_electronic_permittivity": 4.35}, "ground_state": {"method": "r²SCAN", "program": "dft", "energy_above_hull_meV_per_atom": 0, "magnetic_order": "none"}, "notes_on_the_results": {"notes": ["In the vibration at 1833 cm⁻¹, with the largest move of an atom taken as 0.1 Å, the first-order changes of length include +0.04 to +0.10 Å for Fe–H (1.57 Å long) and −0.02 to 0.00 Å for Ca–H (2.35 to 2.75 Å long, and changing most at 2.41).", "For the three strongest lines, the sites with at least 15% of the kinetic energy are: H3 (92%) in the A1 line at 1833 cm⁻¹; H3 (84%) in the T2 line at 968 cm⁻¹; H1 (98%) in the A1 line at 1402 cm⁻¹. An element's sites are numbered in the structure's order.", "With a least direct gap of only 2.00 eV in r²SCAN, the Raman strengths are rough, and in our test a gap of 1.2 eV gave ZnO the wrong strongest line. They grow fast as a gap narrows, so any error in the gap shows in them, and a laser of 2.33 eV that is near the real gap, or above it, gives other strengths, by resonance."]}, "run_times": {"this_property": ["r²SCAN DFPT Γ-point phonons, permittivity and Born charges with their ground state (33 atoms, 54 k-points, further k-points of its own for the field's response): 90 s on 16 vCPUs (AMD EPYC).", "r²SCAN DFPT Raman tensors and χ⁽²⁾ with their ground state (33 atoms, 4×4×4 k-mesh, further k-points of its own for the field's response): 42 s on 16 vCPUs (AMD EPYC).", "Together these used 35 vCPU-minutes."]}}